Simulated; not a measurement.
{"formula": "Pt9AuAl2", "space_group": "P4/mmm", "property": "relaxed structure and formation energy", "method": {"name": "r²SCAN", "program": "our DFT code", "known_error": "On alloys and other crystals with few anions or none in our tests, it missed measured formation enthalpies by 0.05 eV per atom and volumes by 1.5% on average. Its competing phases and elements may have used any of our builds. Put on one zero, their energies agreed within 0.13 meV per atom in nine of ten, but about one magnetic run in fifty ended in another state."}, "notes": ["A learned potential took the relaxation's first steps, and DFT finished it. No distortion of lower symmetry was looked for, except any that an order of spins or orbitals brings, so the crystal may be unstable against one.", "The values with spin–orbit coupling rest on a further run, with no atom moved. All the others leave it out. In our tests on six compounds, our DFT code and VASP differed by 0.01 eV per atom on average in the coupling's effect on the formation energy.", "The hull is built from a list of measured and predicted phases of these elements, in the same method. Most of those were relaxed by a learned potential and then loosely by DFT, which in a few left the potential's cell as it was.", "In our tests the cohesive energies of 22 transition metals missed by 0.4 eV per atom on average, and a compound carries its elements' errors in proportion.", "The states at the Fermi level are averaged over about 0.1 eV.", "A label such as Pt1 counts that element's sites, in the structure's order.", "The formation energy is relative to fcc Pt, fcc Au and fcc Al.", "Our list of phases has no other structure of this formula, so none was compared."], "structure": {"cell": {"a": 3.909, "c": 11.854}, "sites": [["Pt", "1a", 0, 0, 0], ["Pt", "2e", 0, 0.5, 0.5], ["Pt", "2g", 0, 0, 0.3394], ["Pt", "4i", 0, 0.5, 0.1772], ["Au", "1c", 0.5, 0.5, 0], ["Al", "2h", 0.5, 0.5, 0.3312]], "relaxed_in": "r²SCAN", "before_relaxation": {"source": "a calculated one from the Alexandria database", "space_group": "P4/mmm", "cell": {"a": 3.944, "c": 11.935}, "sites": [["Pt", "1a", 0, 0, 0], ["Pt", "2e", 0, 0.5, 0.5], ["Pt", "2g", 0, 0, 0.3395], ["Pt", "4i", 0, 0.5, 0.1773], ["Au", "1c", 0.5, 0.5, 0], ["Al", "2h", 0.5, 0.5, 0.3325]]}}, "values": {"formation_energy_eV_per_atom": -0.459, "energy_above_hull_meV_per_atom": 38, "cohesive_energy_eV_per_atom": 5.6, "band_gap_eV": 0.0, "states_at_fermi_level_per_eV_per_atom": 0.88, "unenhanced_sommerfeld_coefficient_mJ_per_K2_per_mol_of_atoms": 2.07, "density_g_per_cm3": 18.4, "volume_Å3_per_atom": 15.09, "magnetic_order": "none", "formation_energy_with_spin_orbit_eV_per_atom": -0.436, "band_gap_with_spin_orbit_eV": 0.0, "states_at_fermi_level_with_spin_orbit_per_eV_per_atom": 0.95, "dimensions_of_bonding": 3, "is_polar": false, "nearest_neighbours_Å": {"Pt–Al": 2.67, "Pt–Pt": 2.73, "Pt–Au": 2.76}, "neighbours": {"Pt1": "4 Au at 2.76 Å and 8 Pt at 2.87 Å [cuboctahedron]", "Pt2": "8 Pt (4 at 2.73 and 4 at 2.76 Å) and 4 Al at 2.80 Å [cuboctahedron]", "Pt3": "8 Pt (4 at 2.73 and 4 at 2.74 Å) and 4 Al at 2.77 Å [cuboctahedron]", "Pt4": "2 Al at 2.67 Å, 8 Pt (2 at 2.74, 4 at 2.76 and 2 at 2.87 Å) and 2 Au at 2.87 Å [cuboctahedron]", "Au": "12 Pt (4 at 2.76 and 8 at 2.87 Å) [cuboctahedron]", "Al": "12 Pt (4 at 2.67, 4 at 2.77 and 4 at 2.80 Å) [cuboctahedron]"}, "shortest_distances_of_other_pairs_Å": {"Au–Au": 3.91, "Al–Al": 3.91, "Au–Al": 3.93}, "lowest_mixture_of_other_formulas": [{"formula": "Pt3Al", "space_group": "P4/mbm", "share_of_atoms": 0.467, "formation_energy_eV_per_atom": -0.736, "structure_is_from": "the Materials Project"}, {"formula": "Pt8Al", "space_group": "I4/mmm", "share_of_atoms": 0.45, "formation_energy_eV_per_atom": -0.34, "structure_is_from": "OQMD"}, {"formula": "Au", "share_of_atoms": 0.083}], "energy_above_that_mixture_meV_per_atom": 38}, "notes_on_the_results": {"notes": ["No lower state came from starting with parallel or opposed spins."]}, "run_times": {"relaxation_and_ground_state": ["The learned potential PET-MAD, first guess at the structure, which DFT may not use (12 atoms): 12 s on 4 vCPUs (AMD EPYC).", "Our DFT code, r²SCAN single point, 12 runs (12 atoms): from 13 s (243 k-points, light settings) to 41 s (243 k-points, spin-polarised, light settings) on 4 vCPUs (Intel Xeon), summing to 4.8 min.", "Our DFT code, r²SCAN single point, 2 runs (12 atoms, 243 k-points, spin-polarised, light settings): 14 to 15 s each on 16 vCPUs (Intel Xeon).", "Our DFT code, r²SCAN relaxation, 2 runs (12 atoms): 8 s (196 k-points, 5 steps) and 9 s (486 k-points, 4 steps) on 16 vCPUs.", "Our DFT code, r²SCAN single point with band energies (12 atoms, 256 k-points, bands at 126 k-points): 10 s on 16 vCPUs (AMD EPYC).", "Our DFT code, r²SCAN single point with density of states (12 atoms, 128 k-points, 1,024-point k-mesh for the density of states): 11 s on 16 vCPUs (Intel Xeon).", "Our DFT code, r²SCAN+SOC single point with density of states (12 atoms, 128 k-points, 1,024-point k-mesh for the density of states): 19 s on 16 vCPUs (AMD EPYC).", "Together these used 43 vCPU-minutes."]}}